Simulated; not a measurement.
{"formula": "La2RhZn3Ge4", "space_group": "P-4m2", "property": "relaxed structure and formation energy", "method": {"name": "r²SCAN", "program": "dft", "known_error": "On alloys and other crystals with few anions or none in our tests, it missed measured formation enthalpies by 0.05 eV per atom and volumes by 1.5% on average. Its competing phases and elements may have used any of our builds. Put on one zero, their energies agreed within 0.13 meV per atom in nine of ten, but about one magnetic run in fifty ended in another state."}, "notes": ["A learned potential took the relaxation's first steps, and DFT finished it. No distortion of lower symmetry was looked for, except any that an order of spins or orbitals brings, so the crystal may be unstable against one.", "The hull is built from a list of measured and predicted phases of these elements, in the same method. Most of those were relaxed by a learned potential and then loosely by DFT, which in a few left the potential's cell as it was.", "In our tests the cohesive energies of 22 transition metals missed by 0.4 eV per atom on average, and a compound carries its elements' errors in proportion.", "The states at the Fermi level are averaged over about 0.1 eV.", "A label such as Zn1 counts that element's sites, in the structure's order.", "The formation energy is relative to double hcp La, fcc Rh, hcp Zn and diamond Ge.", "Our list of phases has no other structure of this formula, so none was compared."], "structure": {"cell": {"a": 4.349, "c": 10.25}, "sites": [["La", "2g", 0, 0.5, 0.2462], ["Rh", "1a", 0, 0, 0], ["Zn", "1b", 0.5, 0.5, 0], ["Zn", "2g", 0, 0.5, 0.6328], ["Ge", "1c", 0.5, 0.5, 0.5], ["Ge", "1d", 0, 0, 0.5], ["Ge", "2g", 0, 0.5, 0.8746]], "relaxed_in": "r²SCAN", "before_relaxation": {"source": "a calculated one from the Alexandria database", "space_group": "P-4m2", "cell": {"a": 4.36, "c": 10.395}, "sites": [["La", "2g", 0, 0.5, 0.2445], ["Rh", "1a", 0, 0, 0], ["Zn", "1b", 0.5, 0.5, 0], ["Zn", "2g", 0, 0.5, 0.6352], ["Ge", "1c", 0.5, 0.5, 0.5], ["Ge", "1d", 0, 0, 0.5], ["Ge", "2g", 0, 0.5, 0.8741]]}}, "values": {"formation_energy_eV_per_atom": -0.6, "energy_above_hull_meV_per_atom": 68, "cohesive_energy_eV_per_atom": 3.92, "band_gap_eV": 0.0, "states_at_fermi_level_per_eV_per_atom": 0.45, "unenhanced_sommerfeld_coefficient_mJ_per_K2_per_mol_of_atoms": 1.05, "density_g_per_cm3": 7.43, "volume_Å3_per_atom": 19.39, "magnetic_order": "none", "dimensions_of_bonding": 3, "is_polar": false, "nearest_neighbours_Å": {"Zn–Ge": 2.48, "Rh–Ge": 2.53, "La–Ge": 3.32}, "neighbours": {"La": "8 Ge (4 at 3.32 and 4 at 3.39 Å), 6 Zn (4 at 3.32 and 2 at 3.33 Å) and 2 Rh at 3.33 Å [1 more Ge at 3.81 Å]", "Rh": "4 Ge at 2.53 Å, 4 Zn at 3.08 Å and 4 La at 3.33 Å", "Zn1": "4 Ge at 2.53 Å, 4 Rh at 3.08 Å and 4 La at 3.33 Å", "Zn2": "5 Ge (1 at 2.48 and 4 at 2.57 Å) and 4 La at 3.32 Å", "Ge1 and Ge2": "4 Zn at 2.57 Å, 4 Ge at 3.08 Å and 4 La at 3.39 Å [distorted cuboctahedron]", "Ge3": "3 Zn (1 at 2.48 and 2 at 2.53 Å), 2 Rh at 2.53 Å and 4 La at 3.32 Å [1 more La at 3.81 Å]"}, "lowest_mixture_of_other_formulas": [{"formula": "La2Zn6Ge3", "space_group": "P-62m", "share_of_atoms": 0.55, "formation_energy_eV_per_atom": -0.513, "structure_is_from": "the Materials Project"}, {"formula": "LaRhGe3", "space_group": "I4mm", "share_of_atoms": 0.25, "formation_energy_eV_per_atom": -0.799, "structure_is_from": "the Materials Project"}, {"formula": "LaRhGe2", "space_group": "Cmcm", "share_of_atoms": 0.2, "formation_energy_eV_per_atom": -0.931, "structure_is_from": "the Materials Project"}], "energy_above_that_mixture_meV_per_atom": 68}, "notes_on_the_results": {"notes": ["No lower state came from starting with parallel or opposed spins."]}, "run_times": {"relaxation_and_ground_state": ["The learned potential PET-MAD, first guess at the structure, which DFT may not use (10 atoms): 22 s on 4 vCPUs (AMD EPYC).", "r²SCAN single point, 9 runs (10 atoms): from 14 s (192 k-points, light settings) to 30 s (192 k-points, spin-polarised, light settings) on 4 vCPUs (AMD EPYC), summing to 3.3 min.", "r²SCAN single point, 3 runs (20 atoms, spin-polarised, light settings): from 12 s (100 k-points) to 17 s (128 k-points) on 16 vCPUs (AMD EPYC), summing to 41 s.", "r²SCAN relaxation (10 atoms, 196 k-points, 5 steps): 31 s on 4 vCPUs (AMD EPYC).", "r²SCAN relaxation (10 atoms, 432 k-points, 5 steps): 17 s on 16 vCPUs (AMD EPYC).", "r²SCAN single point with band energies (10 atoms, 256 k-points, bands at 115 k-points): 11 s on 16 vCPUs (AMD EPYC).", "Together these used 35 vCPU-minutes."]}}